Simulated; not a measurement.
{"formula": "BiI3", "space_group": "P-31m", "property": "point defect", "of": {"defect": "interstitial Li"}, "method": {"name": "DD-RSH-CAM supercell at one k-point, with the atoms held where r²SCAN+rVV10 left them after a search in PBEsol, and corrected for its size", "program": "VASP 6.6.1, with our DFT code for the band gap and the permittivities, and pydefect 0.10.1 for the correction"}, "notes": ["Charges from +1 to −1 were calculated, in a supercell of 48 atoms whose images lie 13.0 Å apart. There, at one mean-value k-point, away from Γ, VASP relaxed ten defect structures with PBEsol, and then, with r²SCAN+rVV10, the best at each charge that the defect held. A relaxation stops, often at its first step in the second functional, once it is predicted to gain under 4 meV more in the first or 8 meV in the second, and that gain is counted. One that runs out of steps may have up to 50 meV left. The size correction (after Kumagai and Oba) uses a static permittivity of 6.0 to 17.3 by axis.", "VASP then ran DD-RSH-CAM on four of the defect's structures and on the perfect cell, with the atoms held. Those are the states that were stable in r²SCAN or might become so, and the hybrid hasn't tested any other charge. The valence-band top is the perfect cell's highest level, moved by r²SCAN's step from its k-point to the true top, and the gap of 3.3 eV is DD-RSH-CAM's by our DFT code. These values leave out spin–orbit coupling, which narrows the ground state's gap by 1.29 eV. DD-RSH-CAM's share of exact exchange falls from 100% at short range to 16% at long range, which is the inverse of the crystal's electronic permittivity, and is half way between at 0.4 Å.", "Only the nearest neighbours are listed, so longer bonds may be left out.", "The remaining notes are on the crystal's structure and ground state.", "Without spin–orbit coupling, the gap in r²SCAN+rVV10 of a compound of Pb, Bi or Po can be far wider than the real one, as it is in PbTe and Bi₂Te₃.", "With spin–orbit coupling a gap in r²SCAN+rVV10 is usually too narrow, so it needn't be nearer the real one than the gap without."], "caution": "Some of these results are doubtful; see the notes after them.", "structure": {"cell": {"a": 7.532, "c": 7.001}, "sites": [["Bi", "2c", "1/3", "2/3", 0], ["I", "6k", 0.3336, 0, 0.2572]], "relaxed_in": "r²SCAN+rVV10", "starting_structure": "a calculated one from the Materials Project"}, "values": {"host_band_gap_eV": 3.28, "stable_charges": [1], "further_charges_may_be_stable": true, "transition_levels": []}, "ground_state": {"method": "r²SCAN+rVV10", "program": "our DFT code", "energy_above_hull_meV_per_atom": 0, "magnetic_order": "none"}, "notes_on_the_results": {"notes": ["The study in r²SCAN has these doubts. A charge more negative than 0 would be unusual for this defect, and isn't counted. Whether a charge more negative than +1 is stable isn't known, since that turns on an energy that this method can't give. The hybrid ran only on its structures, so a level beside a charge of −1 isn't settled here either.", "As the Fermi level rises through the gap, the defect's charge seems to go from +1 to −1. (+1/−1) isn't settled, and came out 2.45 eV above the valence-band top and 0.83 eV below the conduction-band bottom. It takes more than one electron at once (negative U), and there the charge 0 lies 0.25 eV higher.", "Counting from the valence-band top, the study from r²SCAN+rVV10's energies, in HSE06's gap of 2.9 eV, has (+1/−1) at 2.23 eV. That puts (+1/−1) 0.65 eV below HSE06's conduction-band bottom. Not all of that study's levels are settled.", "At a charge of +1, it has 6 I at 3.02 Å. At a charge of −1, it has 6 I at 2.93 to 3.20 Å, and one Bi atom has moved 0.9 Å off its site.", "At a charge of −1 the defect has more electrons than its kind usually holds. The extra electrons may be trapped on the host's atoms beside it, and no run shows whether they would be lower if trapped far away."], "on_the_method": {"known_error": "This sort of defect wasn't checked systematically, but donors' levels deeper than 0.1 eV were 0.4 eV from measured ones on average, and anion vacancies' 0.2 eV."}}, "run_times": {"this_property": ["Our DFT code, r²SCAN DFPT permittivity and Born charges with their ground state (8 atoms, 4×4×4 k-mesh, further k-points of its own for the field's response): 29 s on 16 vCPUs (AMD EPYC).", "Our DFT code, RPA@r²SCAN dielectric matrix at one q-point with its ground state (8 atoms, 2 k-points, 1,435 empty bands, 150 eV screening cutoff): 63 s on 16 vCPUs (Intel Xeon).", "Our DFT code, DD-RSH-CAM single point (8 atoms, 36 k-points): 83 s on 16 vCPUs (Intel Xeon).", "Our DFT code, r²SCAN single point, 2 runs (8 atoms): 8 s (36 k-points) and 12 s (150 k-points) on 4 vCPUs (AMD EPYC).", "Our DFT code, r²SCAN single point with band energies, 3 runs (8 atoms, 36 k-points): from 8 s (bands at 3 k-points) to 15 s (bands at 38 k-points) on 4 vCPUs (AMD EPYC), summing to 34 s.", "Our DFT code, HSE06 single point (8 atoms, 36 k-points): 43 s on 16 vCPUs (AMD EPYC).", "Our DFT code, r²SCAN single point with band energies (8 atoms, 4×4×4 k-mesh, bands at 4 k-points): 11 s on 4 vCPUs (AMD EPYC).", "Our DFT code, r²SCAN DFPT Γ-point phonons, permittivity and Born charges with their ground state (8 atoms, 4×4×4 k-mesh, further k-points of its own for the field's response): 37 s on 16 vCPUs (AMD EPYC).", "pydefect, finite-size charge corrections, 20 runs: 2 to 4 s each on 4 vCPUs, summing to 51 s.", "Its runs, timed or not, include those on the perfect crystal, and the semilocal search for the defect's structures."]}}